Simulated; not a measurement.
{"material": "amorphous SiO₂/largely crystalline HfO₂ with an oxide layer of 50% Ge and 50% Sr", "family": "dipole layers between amorphous silica and largely crystalline hafnia", "design": {"dopant": "Ge", "codopant": "Sr", "share": 50}, "added_cations_1e14_per_cm2": {"Ge": 3.63, "Sr": 3.63}, "method": "Learned potentials made this structure. NEP89 quenched the two films, and PET-MAD relaxed them, and then, with every mass set to 25 u, melted the middle of the stack at 5000 K, held it at 3200 K for 4.5 ps, cooled it to 1400 K in 9 ps and then to 100 K, and relaxed it. r²SCAN at 500 eV (PAW, Γ point, dipole correction) then relaxed it for up to 12 steps, towards 0.12 eV/Å. Atoms tagged 0 stayed where the potentials put them, and those tagged 2 moved as one body. The undoped stacks' and crystalline oxides' values were calculated beforehand in the DFT code, with the same PAW files. A threshold shift is the vacuum step of a blank, which is the same stack with a layer of HfO₂, less this stack's.", "check_against_measurements": "This method missed its check: for six elements, differences between mean shifts were 0.32 V off, where 0.25 was allowed and predicting no change gives 0.44. That supports a large change's direction, and not its size. The other quantities are unchecked. No measured shift was compared for Ge. Measured with Sr alone, in other stacks: the most negative of five caps of unknown dose (Kirsch et al., Applied Physics Letters, 2008), whose shifts were 0.25 to 0.6 V in size (Sivasubramani et al., VLSI Symposium 2007).", "limits": "There is no silicon channel, gate metal or fixed charge, and the layer was put at the interface by hand. The potentials have no explicit long-range electrostatics. PET-MAD's energies favour large dipoles more than r²SCAN's do, so it probably exaggerates differences between layers. The slab's free faces can set its gap. The melt's height is fixed by an assumed volume for each oxide, which the added thickness mostly repeats.", "note": "This is one small glass. Its step scatters from glass to glass by 0.6 to 1.2 V, depending on the layer, so only the mean of many is a prediction. A state's shares are as the DFT code divides it among the atoms, and another division would give other shares.", "zero_of_the_shifts": "The blank only adds HfO₂ to HfO₂, which should shift nothing, yet its vacuum step lies 0.26 ± 0.05 V from that of the stack with no layer, for an unknown cause. So the zero of these shifts is unsure by about that much, and those from the blank were mostly more negative than the measured ones.", "threshold_shift_of_all_cells_V": {"mean": -0.64, "standard_error": 0.074, "cells": 128, "mean_from_the_stack_with_no_layer": -0.375}, "r2SCAN": {"vacuum_step_hafnia_less_silica_eV": -1.471, "slab_gap_eV": 3.581, "highest_filled_state_shares": {"O": 0.94, "Si": 0.04, "Hf": 0.0, "Ge": 0.0, "Sr": 0.01}, "lowest_empty_state_shares": {"O": 0.58, "Si": 0.03, "Hf": 0.14, "Ge": 0.22, "Sr": 0.03}, "threshold_shift_V": 0.043, "largest_force_left_eV_per_angstrom": 0.1, "dopants": {"Ge": {"effective_coordination_number": 3.89, "oxygen_bond_angstrom": 1.765, "share_of_its_oxygens_on_Si": 0.23, "share_of_its_oxygens_on_Hf": 0.54}, "Sr": {"effective_coordination_number": 5.01, "oxygen_bond_angstrom": 2.557, "share_of_its_oxygens_on_Si": 0.6, "share_of_its_oxygens_on_Hf": 0.25}}, "Si_O_Si_bridges": 42, "oxygens_on_one_Si": 12, "O_O_bonds": 0}, "structure_from_the_learned_potentials": {"cell_angstrom": [10.5, 10.5, 29.0], "elements": "O Si Si Si O O O Si O O O Si Si O Si O Si Si Si O Si O O Si O O O Si Si O O O O O Si O O Si O O Si O O O O Si O O Si O O O O Si O Si O O O Si Si O O Si O O O O O O O O O O O O O O O Hf O O O Hf O O O Hf O O Hf O Hf O O O O Hf O O O Hf O O Hf O O Hf Hf Hf O O O Hf O Hf O O O O O Hf Hf Hf Hf O O O Hf Hf O O Hf O O O Hf Hf Hf O Hf O O O O O O Ge Sr O O Ge Sr Sr O Sr O Ge Ge O O O O O", "tags": "00111100000110111001000110100110001110100111110011010100111110001101111012212111111212121221211121122221122121122121221212122111122212221121222111111111111111111111", "positions_angstrom": [[3.377, 3.662, 5.85], [4.443, 4.417, 6.834], [7.115, 6.528, 8.999], [5.85, 1.856, 11.411], [6.956, 8.391, 15.39], [2.774, 7.23, 11.7], [4.053, 10.207, 8.298], [3.452, 9.07, 7.296], [10.32, 10.194, 5.663], [0.429, 7.787, 6.947], [9.6, 4.135, 7.161], [3.548, 0.163, 12.413], [4.229, 0.316, 9.757], [0.727, 4.237, 5.206], [5.894, 8.556, 16.603], [5.628, 1.052, 10.0], [1.212, 7.102, 11.284], [1.226, 7.245, 8.295], [0.24, 4.218, 8.28], [3.092, 5.27, 13.442], [5.361, 7.169, 6.778], [0.87, 9.965, 8.118], [9.397, 2.346, 5.173], [9.35, 7.999, 12.818], [0.478, 1.188, 10.164], [4.699, 8.564, 6.392], [1.537, 3.168, 11.411], [9.644, 3.925, 5.574], [10.428, 0.563, 8.793], [0.418, 7.78, 12.509], [9.096, 10.173, 9.319], [4.219, 6.012, 6.711], [7.773, 5.666, 7.806], [6.551, 6.678, 5.786], [1.839, 1.699, 10.891], [5.471, 3.362, 10.901], [3.077, 1.498, 9.903], [0.819, 9.331, 6.618], [4.795, 9.738, 16.233], [2.749, 7.837, 8.133], [1.814, 3.294, 6.053], [8.253, 7.494, 9.659], [2.037, 0.772, 12.245], [2.92, 7.642, 15.194], [8.458, 1.728, 16.55], [3.766, 5.989, 12.101], [6.019, 4.172, 6.441], [0.948, 5.666, 8.391], [8.227, 9.102, 10.247], [6.715, 9.31, 10.595], [9.992, 1.498, 7.54], [8.234, 6.883, 12.701], [1.41, 1.772, 5.642], [4.875, 4.447, 9.837], [2.364, 9.515, 6.167], [7.235, 5.285, 6.296], [3.72, 9.758, 13.729], [3.693, 5.125, 10.702], [0.862, 7.751, 9.827], [0.181, 4.085, 11.228], [8.61, 8.204, 15.755], [4.112, 3.984, 8.358], [5.928, 7.349, 8.306], [10.37, 1.303, 5.959], [6.253, 5.4, 9.839], [9.317, 8.614, 14.339], [1.483, 3.366, 7.651], [8.992, 9.239, 11.764], [3.903, 9.828, 11.049], [10.16, 3.787, 9.693], [5.258, 6.354, 12.51], [8.346, 4.826, 5.18], [8.547, 9.136, 19.623], [3.408, 5.333, 22.01], [10.407, 0.082, 22.007], [8.69, 1.413, 20.135], [6.906, 7.86, 21.82], [5.208, 3.952, 19.565], [6.912, 3.948, 17.554], [3.511, 7.803, 19.74], [6.89, 6.328, 18.375], [1.481, 3.917, 19.539], [0.713, 5.58, 11.288], [10.408, 3.859, 23.395], [2.122, 10.4, 16.125], [8.656, 2.565, 23.767], [0.403, 2.249, 14.929], [1.657, 1.196, 22.289], [10.147, 3.997, 17.281], [5.156, 7.818, 23.775], [3.408, 3.858, 23.392], [6.621, 9.239, 17.906], [5.159, 1.195, 22.29], [0.526, 9.333, 18.749], [1.66, 7.08, 20.277], [6.81, 1.229, 18.375], [3.406, 2.606, 21.806], [8.647, 0.154, 18.237], [5.258, 9.176, 20.045], [1.661, 5.005, 23.826], [3.407, 0.08, 22.004], [8.657, 6.451, 22.307], [1.656, 2.565, 23.76], [5.129, 6.643, 20.154], [1.624, 5.157, 17.883], [8.658, 10.262, 23.823], [10.408, 5.335, 22.014], [6.879, 7.896, 19.704], [10.406, 9.115, 23.402], [1.716, 0.237, 18.159], [1.702, 1.387, 20.063], [5.157, 2.564, 23.761], [10.4, 2.61, 21.808], [8.667, 5.488, 18.049], [5.158, 5.004, 23.825], [10.309, 7.832, 19.749], [10.398, 7.862, 21.82], [8.654, 7.819, 23.782], [5.588, 2.221, 15.584], [6.906, 2.608, 21.807], [3.361, 3.932, 17.838], [8.657, 1.198, 22.292], [6.902, 2.829, 19.636], [5.159, 6.447, 22.303], [6.909, 3.857, 23.395], [0.011, 6.35, 18.361], [3.233, 9.434, 18.608], [5.04, 7.339, 17.104], [5.044, 0.09, 18.657], [3.407, 9.113, 23.399], [6.909, 5.333, 22.012], [1.658, 10.26, 23.82], [10.344, 2.673, 19.67], [5.156, 10.26, 23.821], [1.654, 7.819, 23.774], [8.659, 5.006, 23.827], [5.018, 5.406, 17.873], [3.405, 2.835, 19.582], [6.907, 9.113, 23.401], [8.677, 3.918, 19.528], [1.657, 6.448, 22.303], [6.908, 0.08, 22.007], [3.405, 7.858, 21.818], [8.236, 3.678, 15.079], [3.159, 6.362, 18.325], [5.053, 1.462, 20.175], [8.627, 6.631, 20.135], [9.718, 2.926, 15.912], [6.17, 8.48, 12.697], [9.54, 3.662, 12.226], [8.755, 6.725, 16.372], [3.229, 5.904, 15.089], [3.272, 2.682, 15.67], [9.474, 1.32, 12.827], [7.219, 1.869, 12.191], [7.346, 4.654, 12.707], [9.03, 9.387, 16.763], [7.041, 2.816, 16.161], [3.258, 9.328, 15.397], [3.505, 1.422, 18.084], [4.623, 5.126, 15.834], [1.877, 5.118, 15.894], [10.421, 1.336, 18.126], [4.628, 1.376, 12.457]]}, "structure_after_r2SCAN": {"cell_angstrom": [10.5, 10.5, 29.0], "elements": "O Si Si Si O O O Si O O O Si Si O Si O Si Si Si O Si O O Si O O O Si Si O O O O O Si O O Si O O Si O O O O Si O O Si O O O O Si O Si O O O Si Si O O Si O O O O O O O O O O O O O O O Hf O O O Hf O O O Hf O O Hf O Hf O O O O Hf O O O Hf O O Hf O O Hf Hf Hf O O O Hf O Hf O O O O O Hf Hf Hf Hf O O O Hf Hf O O Hf O O O Hf Hf Hf O Hf O O O O O O Ge Sr O O Ge Sr Sr O Sr O Ge Ge O O O O O", "tags": "00111100000110111001000110100110001110100111110011010100111110001101111012212111111212121221211121122221122121122121221212122111122212221121222111111111111111111111", "positions_angstrom": [[3.377, 3.662, 5.85], [4.443, 4.417, 6.834], [7.105, 6.52, 8.993], [5.724, 1.97, 11.392], [6.592, 8.522, 15.114], [2.633, 7.37, 11.665], [4.053, 10.207, 8.298], [3.452, 9.07, 7.296], [10.32, 10.194, 5.663], [0.429, 7.787, 6.947], [9.6, 4.135, 7.161], [3.476, 0.177, 12.345], [4.194, 0.388, 9.714], [0.727, 4.237, 5.206], [5.513, 8.618, 16.324], [5.546, 1.211, 9.959], [1.079, 7.189, 11.25], [1.226, 7.245, 8.295], [0.24, 4.218, 8.28], [2.843, 5.303, 13.222], [5.361, 7.169, 6.778], [0.87, 9.965, 8.118], [9.397, 2.346, 5.173], [9.155, 8.08, 12.678], [0.417, 1.21, 10.176], [4.699, 8.564, 6.392], [1.508, 3.24, 11.375], [9.644, 3.925, 5.574], [10.428, 0.563, 8.793], [0.237, 7.904, 12.418], [9.07, 10.19, 9.239], [4.219, 6.012, 6.711], [7.773, 5.666, 7.806], [6.551, 6.678, 5.786], [1.783, 1.762, 10.86], [5.203, 3.468, 10.996], [2.995, 1.526, 9.848], [0.819, 9.331, 6.618], [4.379, 9.801, 16.066], [2.749, 7.837, 8.133], [1.814, 3.294, 6.053], [8.22, 7.522, 9.632], [1.997, 0.849, 12.216], [2.436, 7.668, 15.009], [8.001, 1.71, 16.247], [3.612, 6.096, 11.986], [6.019, 4.172, 6.441], [0.948, 5.666, 8.391], [8.124, 9.157, 10.107], [6.594, 9.385, 10.332], [9.992, 1.498, 7.54], [8.073, 6.944, 12.508], [1.41, 1.772, 5.642], [4.797, 4.526, 9.821], [2.364, 9.515, 6.167], [7.235, 5.285, 6.296], [3.564, 9.675, 13.582], [3.6, 5.344, 10.525], [0.773, 7.795, 9.774], [0.131, 4.145, 11.222], [8.227, 8.248, 15.528], [4.112, 3.984, 8.358], [5.928, 7.349, 8.306], [10.37, 1.303, 5.959], [6.246, 5.379, 9.842], [9.035, 8.686, 14.186], [1.483, 3.366, 7.651], [8.781, 9.337, 11.662], [3.864, 9.875, 10.978], [10.133, 3.813, 9.688], [5.087, 6.426, 12.458], [8.346, 4.826, 5.18], [8.074, 9.159, 19.37], [2.919, 5.366, 21.678], [9.918, 0.115, 21.675], [8.23, 1.442, 19.806], [6.418, 7.893, 21.488], [4.738, 3.975, 19.264], [6.474, 3.943, 17.279], [3.016, 7.848, 19.411], [6.428, 6.324, 18.099], [1.013, 3.976, 19.263], [0.622, 5.656, 11.283], [9.919, 3.892, 23.064], [1.687, 10.409, 15.8], [8.167, 2.598, 23.435], [0.046, 2.255, 14.787], [1.168, 1.228, 21.958], [9.717, 3.994, 17.088], [4.668, 7.85, 23.443], [2.919, 3.89, 23.06], [6.235, 9.271, 17.636], [4.67, 1.227, 21.958], [0.062, 9.443, 18.554], [1.18, 7.078, 19.94], [6.328, 1.249, 18.064], [2.917, 2.639, 21.474], [8.179, 0.181, 17.985], [4.771, 9.188, 19.698], [1.172, 5.038, 23.494], [2.918, 0.112, 21.672], [8.169, 6.484, 21.975], [1.168, 2.598, 23.428], [4.629, 6.666, 19.807], [1.164, 5.215, 17.602], [8.169, 10.294, 23.492], [9.919, 5.368, 21.682], [6.408, 7.925, 19.384], [9.918, 9.147, 23.07], [1.236, 0.296, 17.817], [1.23, 1.437, 19.731], [4.669, 2.597, 23.43], [9.911, 2.643, 21.477], [8.204, 5.513, 17.775], [4.669, 5.037, 23.493], [9.835, 7.879, 19.428], [9.91, 7.894, 21.489], [8.166, 7.851, 23.45], [5.164, 2.289, 15.245], [6.417, 2.641, 21.475], [2.88, 3.984, 17.568], [8.168, 1.231, 21.96], [6.424, 2.856, 19.31], [4.671, 6.479, 21.971], [6.42, 3.89, 23.063], [-0.46, 6.412, 18.029], [2.729, 9.488, 18.31], [4.665, 7.383, 16.778], [4.562, 0.114, 18.323], [2.919, 9.146, 23.067], [6.421, 5.366, 21.68], [1.17, 10.293, 23.489], [9.878, 2.741, 19.333], [4.668, 10.293, 23.49], [1.166, 7.851, 23.442], [8.171, 5.039, 23.496], [4.558, 5.453, 17.626], [2.92, 2.857, 19.272], [6.419, 9.145, 23.069], [8.194, 3.949, 19.256], [1.169, 6.48, 21.972], [6.42, 0.113, 21.675], [2.916, 7.891, 21.486], [7.879, 3.749, 14.896], [2.7, 6.446, 17.96], [4.559, 1.484, 19.848], [8.16, 6.653, 19.807], [9.306, 2.909, 15.723], [6.003, 8.549, 12.454], [9.488, 3.714, 12.209], [8.272, 6.745, 16.09], [2.815, 5.947, 14.864], [2.836, 2.774, 15.354], [9.324, 1.343, 12.702], [7.123, 2.035, 12.103], [7.23, 4.715, 12.564], [8.668, 9.377, 16.578], [6.613, 2.84, 15.867], [2.876, 9.332, 15.186], [3.028, 1.466, 17.745], [4.184, 5.151, 15.62], [1.432, 5.149, 15.604], [9.955, 1.397, 17.791], [4.59, 1.347, 12.442]]}, "run_times": ["melt and quench of 2 cells with the learned potential PET-MAD, 64 runs (164 atoms): 3,518 to 6,139 s each on 4 vCPUs (AMD EPYC).", "r²SCAN relaxation, 128 runs (164 atoms): 112 to 991 s each on 16 vCPUs (AMD EPYC, Intel Xeon).", "HSE06 single point, 4 runs (164 atoms): 433 to 729 s each on 16 vCPUs (AMD EPYC, Intel Xeon)."]}